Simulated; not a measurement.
{"formula": "BaMg4Ga", "space_group": "Pmma", "property": "relaxed structure and formation energy", "method": {"name": "r²SCAN", "program": "dft", "known_error": "On alloys and other crystals with few anions or none in our tests, it missed measured formation enthalpies by 0.05 eV per atom and volumes by 1.5% on average. Its competing phases and elements may have used any of our builds. Put on one zero, their energies agreed within 0.13 meV per atom in nine of ten, but about one magnetic run in fifty ended in another state."}, "notes": ["A learned potential took the relaxation's first steps, and DFT finished it. No distortion of lower symmetry was looked for, except any that an order of spins or orbitals brings, so the crystal may be unstable against one.", "The hull is built from a list of measured and predicted phases of these elements, in the same method. Most of those were relaxed by a learned potential and then loosely by DFT, which in a few left the potential's cell as it was.", "The states at the Fermi level are averaged over about 0.1 eV.", "A label such as Mg1 counts that element's sites, in the structure's order.", "The formation energy is relative to bcc Ba, hcp Mg and α-Ga.", "Our list of phases has no other structure of this formula, so none was compared."], "structure": {"cell": {"a": 8.642, "b": 4.57, "c": 8.299}, "sites": [["Ba", "2e", 0.25, 0, 0.3945], ["Mg", "2a", 0, 0, 0], ["Mg", "2f", 0.25, 0.5, 0.0436], ["Mg", "4j", 0.066, 0.5, 0.719], ["Ga", "2e", 0.25, 0, 0.8023]], "relaxed_in": "r²SCAN", "before_relaxation": {"source": "a calculated one from the Alexandria database", "space_group": "Pmma", "cell": {"a": 8.676, "b": 4.597, "c": 8.24}, "sites": [["Ba", "2e", 0.25, 0, 0.3882], ["Mg", "2a", 0, 0, 0], ["Mg", "2f", 0.25, 0.5, 0.0425], ["Mg", "4j", 0.0642, 0.5, 0.7108], ["Ga", "2e", 0.25, 0, 0.7981]]}}, "values": {"formation_energy_eV_per_atom": -0.171, "energy_above_hull_meV_per_atom": 37, "cohesive_energy_eV_per_atom": 2.12, "band_gap_eV": 0.0, "states_at_fermi_level_per_eV_per_atom": 0.37, "unenhanced_sommerfeld_coefficient_mJ_per_K2_per_mol_of_atoms": 0.87, "density_g_per_cm3": 3.08, "volume_Å3_per_atom": 27.31, "magnetic_order": "none", "dimensions_of_bonding": 3, "is_polar": false, "nearest_neighbours_Å": {"Mg–Ga": 2.71, "Ba–Ga": 3.38}, "neighbours": {"Ba": "1 Ga at 3.38 Å and 12 Mg at 3.68 to 3.92 Å", "Mg1": "2 Ga at 2.71 Å (180° apart), 8 Mg (4 at 3.17 and 4 at 3.31 Å) and 2 Ba at 3.92 Å", "Mg2": "2 Ga at 3.04 Å, 8 Mg (2 at 3.13, 4 at 3.17 and 2 at 3.37 Å) and 2 Ba at 3.70 Å [distorted cuboctahedron]", "Mg3": "2 Ga at 2.87 Å, 5 Mg at 3.13 to 3.37 Å and 4 Ba (2 at 3.68 and 2 at 3.87 Å) [1 more Mg at 3.81 Å]", "Ga": "8 Mg (2 at 2.71, 4 at 2.87 and 2 at 3.04 Å) and 1 Ba at 3.38 Å"}, "lowest_mixture_of_other_formulas": [{"formula": "Ba2Mg17", "space_group": "R-3m", "share_of_atoms": 0.413, "formation_energy_eV_per_atom": -0.068, "structure_is_from": "the Materials Project"}, {"formula": "BaMg5Ga2", "space_group": "Immm", "share_of_atoms": 0.348, "formation_energy_eV_per_atom": -0.261, "structure_is_from": "OQMD"}, {"formula": "BaMgGa", "space_group": "P4/nmm", "share_of_atoms": 0.239, "formation_energy_eV_per_atom": -0.372, "structure_is_from": "OQMD"}], "energy_above_that_mixture_meV_per_atom": 37}, "notes_on_the_results": {"notes": ["The relaxed crystal is itself among the listed phases, one from Alexandria.", "No moments survive from a start with parallel spins."]}, "run_times": {"relaxation_and_ground_state": ["The learned potential PET-MAD, first guess at the structure, which DFT may not use (12 atoms): 8 s on 4 vCPUs (AMD EPYC).", "r²SCAN single point, 3 runs (12 atoms): from 14 s (108 k-points, light settings) to 26 s (108 k-points, spin-polarised, light settings) on 4 vCPUs (AMD EPYC), summing to 57 s.", "r²SCAN single point (12 atoms, 270 k-points): 10 s on 16 vCPUs (AMD EPYC).", "r²SCAN relaxation (12 atoms, 108 k-points, 6 steps): 12 s on 16 vCPUs (AMD EPYC).", "r²SCAN single point with band energies (12 atoms, 160 k-points, bands at 145 k-points): 11 s on 16 vCPUs (AMD EPYC).", "Together these used 13 vCPU-minutes."]}}